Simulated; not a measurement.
{"material": "amorphous SiO₂/largely crystalline HfO₂ with an oxide layer of 75% Yb and 25% Be", "family": "dipole layers between amorphous silica and largely crystalline hafnia", "design": {"dopant": "Be", "codopant": "Yb", "share": 75}, "added_cations_1e14_per_cm2": {"Be": 1.81, "Yb": 5.44}, "method": "Learned potentials made this structure. NEP89 quenched the two films, and PET-MAD relaxed them, and then, with every mass set to 25 u, melted the middle of the stack at 5000 K, held it at 3200 K for 4.5 ps, cooled it to 1400 K in 9 ps and then to 100 K, and relaxed it. r²SCAN in VASP at 420 eV (PAW, Γ point, dipole correction) then relaxed it for up to 12 steps, towards 0.12 eV/Å. Atoms tagged 0 stayed where the potentials put them, and those tagged 2 moved as one body. A threshold shift is the vacuum step of a blank, which is the same stack with a layer of HfO₂, less this stack's. The learned potential is poor for open 4f shells, so it melted Lu in place of Yb, and only the DFT relaxation tells the two apart. There Yb is trivalent, with its 4f electrons held in the core, so their levels are left out of the gap. Our DFT code has no PAW file of Eu, Gd or Yb with 4f in the core, so VASP calculated these cells. The undoped ones are our DFT code's.", "check_against_measurements": "This method missed its check: for six elements, differences between mean shifts were 0.32 V off, where 0.25 was allowed and predicting no change gives 0.44. That supports a large change's direction, and not its size. The other quantities are unchecked. No measured shift was compared for Be. No measured shift was compared for Yb.", "limits": "There is no silicon channel, gate metal or fixed charge, and the layer was put at the interface by hand. The potentials have no explicit long-range electrostatics. PET-MAD's energies favour large dipoles more than r²SCAN's do, so it probably exaggerates differences between layers. The slab's free faces can set its gap. The melt's height is fixed by an assumed volume for each oxide, which the added thickness mostly repeats.", "note": "This is one small glass. Its step scatters from glass to glass by 0.6 to 1.2 V, depending on the layer, so only the mean of many is a prediction. A state's shares are of its weight inside VASP's PAW spheres, and another division would give other shares.", "zero_of_the_shifts": "The blank only adds HfO₂ to HfO₂, which should shift nothing, yet its vacuum step lies 0.26 ± 0.05 V from that of the stack with no layer, for an unknown cause. So the zero of these shifts is unsure by about that much, and those from the blank were mostly more negative than the measured ones.", "threshold_shift_of_all_cells_V": {"mean": -0.31, "standard_error": 0.082, "cells": 125, "mean_from_the_stack_with_no_layer": -0.051}, "r2SCAN": {"vacuum_step_hafnia_less_silica_eV": -0.456, "slab_gap_eV": 4.364, "highest_filled_state_shares": {"O": 0.92, "Si": 0.0, "Hf": 0.06, "Be": 0.0, "Yb": 0.02}, "lowest_empty_state_shares": {"O": 0.33, "Si": 0.12, "Hf": 0.27, "Be": 0.0, "Yb": 0.28}, "threshold_shift_V": -0.913, "largest_force_left_eV_per_angstrom": 0.112, "dopants": {"Be": {"effective_coordination_number": 3.36, "oxygen_bond_angstrom": 1.599, "share_of_its_oxygens_on_Si": 0.14, "share_of_its_oxygens_on_Hf": 0.86}, "Yb": {"effective_coordination_number": 5.01, "oxygen_bond_angstrom": 2.192, "share_of_its_oxygens_on_Si": 0.5, "share_of_its_oxygens_on_Hf": 0.69}}, "Si_O_Si_bridges": 41, "oxygens_on_one_Si": 14, "O_O_bonds": 0}, "structure_from_the_learned_potentials": {"cell_angstrom": [10.5, 10.5, 29.0], "elements": "O O Si O O O O Si Si O O Si O O O Si O O Si Si Si O O Si O O O Si O O Si Si O O O O O Si Si O O O Si Si O O Si O O Si O O O O O O O O O Si O Si Si O O O O Si Si O O Si Hf O O O Hf Hf O O O Hf O Hf O Hf Hf O O Hf Hf O O O O Hf O O O O Hf Hf O Hf Hf O O O O O O O O O Hf Hf Hf Hf O O O O O Hf O O Hf O O O O Hf O O O Hf Hf O O O Hf O O O O Be Yb Yb Yb Be O O Yb O Yb O O O O O Yb O O", "tags": "1000101110101100011011011111001100111011010100010001010111100101000010001122121211112122222221222112121221121122111212221221111111121222112212211111111111111111111", "positions_angstrom": [[0.222, 9.402, 11.328], [0.514, 7.755, 8.163], [7.578, 5.099, 6.202], [5.448, 2.96, 7.556], [9.941, 1.42, 11.31], [6.96, 9.418, 5.985], [8.968, 4.962, 12.033], [1.578, 7.091, 15.895], [2.566, 0.587, 9.542], [1.35, 4.02, 5.618], [1.825, 5.945, 17.095], [0.034, 3.964, 6.602], [1.312, 1.599, 9.43], [1.799, 9.965, 13.441], [3.249, 5.728, 5.848], [6.077, 6.374, 8.456], [7.47, 6.648, 5.628], [9.669, 6.022, 9.734], [10.274, 1.874, 9.812], [3.808, 7.034, 6.612], [6.278, 3.346, 10.557], [7.596, 4.075, 10.007], [5.039, 7.69, 5.783], [8.267, 9.482, 13.959], [1.222, 5.668, 12.515], [8.096, 10.149, 10.777], [6.511, 1.764, 10.609], [5.234, 5.699, 11.429], [6.71, 7.757, 7.889], [0.316, 5.029, 7.793], [6.702, 0.229, 9.994], [1.776, 9.471, 11.904], [4.504, 6.445, 7.986], [2.979, 3.756, 7.689], [0.182, 0.839, 18.185], [2.671, 0.054, 11.07], [10.013, 3.455, 9.846], [4.164, 3.02, 8.513], [9.074, 4.663, 10.454], [8.044, 8.195, 12.968], [4.05, 3.232, 5.365], [1.783, 6.171, 9.84], [5.555, 2.891, 5.95], [9.47, 10.423, 11.622], [9.461, 0.794, 8.796], [3.743, 1.508, 8.921], [9.966, 0.881, 7.266], [5.611, 9.747, 10.625], [0.534, 10.145, 6.954], [2.902, 4.169, 6.098], [2.411, 9.718, 8.693], [5.97, 6.281, 10.085], [6.595, 4.036, 5.438], [5.886, 4.22, 11.943], [0.008, 2.388, 6.99], [3.656, 0.787, 14.848], [5.672, 6.624, 12.668], [1.906, 2.188, 13.49], [2.376, 7.97, 11.733], [0.559, 6.25, 8.804], [9.084, 4.483, 6.036], [2.107, 0.837, 14.322], [1.488, 8.949, 7.608], [4.852, 3.717, 9.811], [8.576, 0.774, 6.456], [6.12, 1.372, 5.775], [6.996, 5.216, 7.737], [7.029, 0.372, 6.711], [2.176, 6.363, 11.422], [2.605, 8.134, 6.722], [6.599, 0.377, 8.335], [6.583, 7.89, 6.264], [3.954, 0.527, 19.316], [6.863, 10.334, 13.88], [6.538, 5.535, 23.627], [1.619, 0.287, 21.821], [9.231, 3.733, 19.533], [2.73, 9.034, 22.103], [0.354, 6.416, 15.065], [9.396, 3.785, 21.622], [0.146, 6.115, 19.121], [3.807, 3.773, 19.482], [1.09, 0.76, 15.639], [3.861, 5.338, 16.759], [4.096, 2.037, 23.591], [1.742, 7.349, 18.92], [0.144, 0.283, 23.208], [4.149, 0.287, 21.627], [9.345, 2.036, 23.582], [2.733, 2.036, 22.112], [7.98, 5.534, 22.099], [9.343, 5.539, 23.578], [6.54, 9.03, 23.627], [2.757, 2.097, 20.032], [1.287, 2.035, 23.635], [5.395, 0.281, 23.212], [4.147, 3.784, 21.628], [2.963, 7.172, 15.146], [6.219, 1.034, 16.897], [6.866, 3.782, 21.82], [8.91, 7.261, 19.342], [5.393, 7.282, 23.205], [5.199, 2.207, 19.138], [5.394, 3.783, 23.213], [7.982, 2.034, 22.105], [5.394, 6.542, 15.738], [0.043, 8.743, 19.179], [1.616, 3.785, 21.822], [6.712, 7.247, 18.463], [6.215, 9.095, 16.492], [9.394, 7.283, 21.616], [6.866, 0.283, 21.818], [2.859, 5.586, 19.95], [1.266, 8.318, 16.9], [5.015, 7.847, 19.408], [0.141, 3.784, 23.21], [7.256, 7.363, 16.446], [2.73, 5.536, 22.105], [1.286, 5.537, 23.629], [9.398, 0.288, 21.62], [2.975, 0.791, 17.702], [4.144, 7.282, 21.621], [6.539, 2.031, 23.631], [5.399, 0.016, 15.296], [0.352, 3.494, 18.47], [0.808, 3.562, 15.829], [1.488, 2.17, 17.284], [4.819, 8.828, 14.218], [5.216, 4.652, 18.192], [8.205, 5.456, 20.026], [9.006, 6.938, 17.32], [0.141, 7.284, 23.202], [3.029, 8.922, 19.879], [1.613, 7.285, 21.81], [4.096, 9.032, 23.578], [7.98, 9.033, 22.097], [6.409, 2.998, 17.559], [8.11, 9.004, 20.088], [6.864, 7.284, 21.81], [1.288, 9.031, 23.627], [9.349, 0.051, 19.493], [9.345, 9.035, 23.573], [4.095, 5.537, 23.583], [7.858, 5.991, 14.895], [8.31, 10.178, 17.832], [6.699, 10.149, 17.673], [9.336, 6.439, 13.43], [5.99, 4.97, 14.306], [1.852, 4.15, 14.063], [4.403, 7.598, 14.985], [2.987, 3.616, 17.614], [8.241, 3.832, 17.759], [5.957, 8.728, 12.417], [5.52, 9.717, 18.93], [10.281, 9.826, 16.705], [3.634, 5.634, 11.459], [3.806, 7.173, 18.042], [8.422, 1.946, 19.926], [9.341, 10.439, 13.247], [8.738, 8.894, 15.376], [10.238, 5.046, 16.986], [6.057, 3.542, 15.764], [3.735, 4.622, 14.878]]}, "structure_after_r2SCAN": {"cell_angstrom": [10.5, 10.5, 29.0], "elements": "O O Si O O O O Si Si O O Si O O O Si O O Si Si Si O O Si O O O Si O O Si Si O O O O O Si Si O O O Si Si O O Si O O Si O O O O O O O O O Si O Si Si O O O O Si Si O O Si Hf O O O Hf Hf O O O Hf O Hf O Hf Hf O O Hf Hf O O O O Hf O O O O Hf Hf O Hf Hf O O O O O O O O O Hf Hf Hf Hf O O O O O Hf O O Hf O O O O Hf O O O Hf Hf O O O Hf O O O O Be Yb Yb Yb Be O O Yb O Yb O O O O O Yb O O", "tags": "1000101110101100011011011111001100111011010100010001010111100101000010001122121211112122222221222112121221121122111212221221111111121222112212211111111111111111111", "positions_angstrom": [[0.27, 9.408, 11.188], [0.514, 7.755, 8.163], [7.578, 5.099, 6.202], [5.448, 2.96, 7.556], [9.895, 1.416, 11.296], [6.96, 9.418, 5.985], [8.954, 4.86, 12.002], [1.76, 6.958, 15.671], [2.587, 0.576, 9.55], [1.35, 4.02, 5.618], [1.989, 5.822, 16.879], [0.034, 3.964, 6.602], [1.32, 1.57, 9.461], [1.818, 9.826, 13.37], [3.249, 5.728, 5.848], [6.077, 6.374, 8.456], [7.47, 6.648, 5.628], [9.686, 6.013, 9.749], [10.284, 1.864, 9.813], [3.808, 7.034, 6.612], [6.315, 3.302, 10.514], [7.626, 4.028, 9.939], [5.039, 7.69, 5.783], [8.358, 9.362, 13.864], [1.223, 5.576, 12.382], [8.098, 10.098, 10.75], [6.527, 1.723, 10.604], [5.256, 5.646, 11.408], [6.71, 7.757, 7.889], [0.316, 5.029, 7.793], [6.708, 0.194, 9.981], [1.806, 9.406, 11.818], [4.504, 6.445, 7.986], [2.979, 3.756, 7.689], [0.35, 0.732, 18.008], [2.731, 0.01, 11.055], [10.059, 3.448, 9.813], [4.164, 3.02, 8.513], [9.091, 4.625, 10.425], [8.138, 8.094, 12.84], [4.05, 3.232, 5.365], [1.835, 6.113, 9.756], [5.555, 2.891, 5.95], [9.498, 10.382, 11.558], [9.461, 0.794, 8.796], [3.743, 1.508, 8.921], [9.966, 0.881, 7.266], [5.603, 9.704, 10.557], [0.534, 10.145, 6.954], [2.902, 4.169, 6.098], [2.411, 9.718, 8.693], [5.99, 6.268, 10.079], [6.595, 4.036, 5.438], [5.926, 4.168, 11.895], [0.008, 2.388, 6.99], [3.771, 0.676, 14.642], [5.699, 6.553, 12.648], [1.999, 2.053, 13.305], [2.373, 7.899, 11.621], [0.559, 6.25, 8.804], [9.084, 4.483, 6.036], [2.208, 0.724, 14.182], [1.488, 8.949, 7.608], [4.88, 3.706, 9.795], [8.576, 0.774, 6.456], [6.12, 1.372, 5.775], [6.996, 5.216, 7.737], [7.029, 0.372, 6.711], [2.206, 6.296, 11.338], [2.605, 8.134, 6.722], [6.599, 0.377, 8.335], [6.583, 7.89, 6.264], [4.163, 0.408, 19.09], [6.957, 10.219, 13.776], [6.741, 5.407, 23.373], [1.822, 0.159, 21.567], [9.393, 3.601, 19.301], [2.933, 8.906, 21.848], [0.49, 6.31, 14.902], [9.599, 3.657, 21.368], [0.361, 6.025, 18.887], [4.017, 3.634, 19.251], [1.223, 0.669, 15.511], [3.999, 5.204, 16.566], [4.298, 1.909, 23.337], [1.933, 7.24, 18.669], [0.346, 0.156, 22.954], [4.352, 0.16, 21.373], [9.547, 1.908, 23.328], [2.936, 1.909, 21.857], [8.183, 5.406, 21.845], [9.546, 5.412, 23.324], [6.742, 8.902, 23.373], [2.955, 1.974, 19.792], [1.49, 1.907, 23.381], [5.597, 0.153, 22.958], [4.349, 3.656, 21.373], [3.12, 6.95, 14.868], [6.341, 0.874, 16.733], [7.068, 3.654, 21.566], [9.123, 7.143, 19.125], [5.596, 7.154, 22.951], [5.39, 2.076, 18.926], [5.597, 3.655, 22.958], [8.184, 1.906, 21.85], [5.548, 6.387, 15.56], [0.21, 8.65, 18.862], [1.819, 3.657, 21.567], [6.849, 7.1, 18.278], [6.372, 8.942, 16.302], [9.596, 7.156, 21.362], [7.069, 0.155, 21.563], [3.093, 5.465, 19.708], [1.51, 8.213, 16.649], [5.159, 7.704, 19.195], [0.344, 3.657, 22.956], [7.389, 7.211, 16.299], [2.933, 5.408, 21.851], [1.488, 5.409, 23.375], [9.6, 0.16, 21.366], [3.18, 0.678, 17.479], [4.347, 7.154, 21.367], [6.741, 1.903, 23.377], [5.48, -0.122, 15.174], [0.516, 3.395, 18.256], [1.01, 3.457, 15.645], [1.657, 2.051, 17.121], [4.913, 8.714, 14.091], [5.398, 4.483, 17.909], [8.414, 5.333, 19.784], [9.164, 6.803, 17.127], [0.344, 7.156, 22.948], [3.208, 8.782, 19.644], [1.816, 7.157, 21.556], [4.299, 8.904, 23.323], [8.183, 8.905, 21.843], [6.6, 2.843, 17.332], [8.309, 8.876, 19.846], [7.067, 7.156, 21.556], [1.49, 8.903, 23.373], [9.494, -0.045, 19.269], [9.548, 8.907, 23.318], [4.297, 5.409, 23.328], [8.013, 5.844, 14.772], [8.472, 10.076, 17.607], [6.867, 10.0, 17.474], [9.452, 6.364, 13.334], [6.173, 4.797, 14.169], [2.008, 4.021, 13.881], [4.563, 7.405, 14.756], [3.143, 3.496, 17.429], [8.416, 3.703, 17.537], [6.06, 8.644, 12.31], [5.688, 9.566, 18.726], [10.454, 9.663, 16.57], [3.658, 5.563, 11.413], [3.975, 7.052, 17.797], [8.578, 1.826, 19.698], [9.432, 10.337, 13.179], [8.887, 8.722, 15.234], [10.403, 4.927, 16.777], [6.338, 3.286, 15.502], [3.923, 4.43, 14.715]]}, "run_times": ["melt and quench of 2 cells with the learned potential PET-MAD, 64 runs (163 atoms): 3,358 to 9,322 s each on 4 vCPUs (AMD EPYC).", "r²SCAN relaxation in VASP, 128 runs (163 atoms): 1,114 to 22,033 s each on 16 vCPUs (AMD EPYC, Intel Xeon).", "HSE06 single point in VASP, 4 runs (163 atoms): 1,211 to 2,397 s each on 16 vCPUs (AMD EPYC, Intel Xeon)."]}